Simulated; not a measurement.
{"series": "A molecule breaks one of a surface atom's bonds (the proton's relay: H₂O; the surface: Ge(110), with one H on each top Ge atom; the site: 1; the bond: to *GeH (a chain bond); the atom's end groups: H; the atom's bonds to the solid: 3)", "what_changes": "the etchant", "about": "These values are gathered from the members' own records, and the series may have further members that aren't given here. A pair of members is compared in the methods that have both. The methods disagree on it if two put it in opposite orders, each by more than any stated margin, and it's otherwise too close to tell if one is within that margin. Signs are counted likewise. A percentage is null where the mean size is within the margin. Agreement between methods doesn't show that they're right.", "quantities": [{"quantity": "the barrier from the lowest earlier minimum on the surface to the saddle, in eV", "methods_and_checks": ["Plane-wave PAW DFT on slabs in VASP 6.6.1, with no zero-point terms. A learned potential proposed the structures, r²SCAN+rVV10 converged them, and any other method is a single point on those. Where 17 saddles from the same search were set against experiments, mostly for small molecules on silicon and metals, r²SCAN+rVV10's energy from the gas was off by 0.38 eV on average (70% of their mean size), and too low in 16. Against seven measured activation energies of eliminations from silanes, halodisilanes and germanes in the gas, r²SCAN+rVV10 with zero-point terms was off by 0.18 eV on average (8%), and missed our mark on the changes between like reactions (0.28 eV off, or about 100% of their mean size). On those molecules ωB97M-V (7%) and CCSD(T) (5%) met our marks. The highest step of one atom's removal didn't predict the measured activation energies of eight whole etches of Si and SiO₂, and missed our mark. Three of those, all by halogens or their atoms, had a stage for which no path to a stable product was found, and the other five were off by 0.8 eV on average (about 80%). These checks, and any counts of repeated searches, are from calculations in our DFT code, another code. The quickest 26 of 28 steps that were searched afresh in both codes had the same sort of outcome, though in one a search found only a part of the path. Their r²SCAN+rVV10 barriers and other energies differed by a mean 0.018 eV (under 2%), and by at most 0.05 eV but for two reaction energies (0.13 and 0.28 eV), whose searches probably found different products. The other 2 weren't compared. RPBE has no dispersion term, so can put a state that dispersion binds, as it does a large adsorbed molecule, far too high. The methods' agreement is therefore also counted without it. A value “on a cluster” is a hybrid's on the slab, corrected to the named method on a cluster that is cut from it, and so isn't independent of that hybrid's."], "members": [{"member": "HF", "note": "Its own record lists a doubt.", "r²SCAN+rVV10": 2.08, "HSE06-D3(BJ)": 2.25, "rev-vdW-DF2": 1.96, "RPBE": 2.35, "ωB97M-V on a cluster": 2.34}, {"member": "H₂O", "r²SCAN+rVV10": 1.97, "HSE06-D3(BJ)": 2.11, "rev-vdW-DF2": 1.9, "RPBE": 2.4, "ωB97M-V on a cluster": 2.23}], "agreement": {"margin": 0.03, "all methods but RPBE and ωB97M-V on a cluster": {"on_each_member's_sign": {"agree": 2, "disagree": 0}, "on_each_pair's_order": {"agree": 1, "disagree": 0}}, "all methods": {"on_each_member's_sign": {"agree": 2, "disagree": 0}, "on_each_pair's_order": {"agree": 0, "disagree": 1}}, "HSE06-D3(BJ) against r²SCAN+rVV10": {"on_each_member's_sign": {"agree": 2, "disagree": 0}, "on_each_pair's_order": {"agree": 1, "disagree": 0}, "mean_difference": 0.155, "mean_absolute_difference_as_percent_of_the_mean_size": 7.7, "mean_absolute_difference_in_changes_between_members_as_percent_of_their_mean_size": 27.3}, "rev-vdW-DF2 against r²SCAN+rVV10": {"on_each_member's_sign": {"agree": 2, "disagree": 0}, "on_each_pair's_order": {"agree": 1, "disagree": 0}, "mean_difference": -0.095, "mean_absolute_difference_as_percent_of_the_mean_size": 4.7, "mean_absolute_difference_in_changes_between_members_as_percent_of_their_mean_size": 45.5}, "RPBE against r²SCAN+rVV10": {"on_each_member's_sign": {"agree": 2, "disagree": 0}, "on_each_pair's_order": {"agree": 0, "disagree": 1}, "mean_difference": 0.35, "mean_absolute_difference_as_percent_of_the_mean_size": 17.3, "mean_absolute_difference_in_changes_between_members_as_percent_of_their_mean_size": 145.5}, "ωB97M-V on a cluster against r²SCAN+rVV10": {"on_each_member's_sign": {"agree": 2, "disagree": 0}, "on_each_pair's_order": {"agree": 1, "disagree": 0}, "mean_difference": 0.26, "mean_absolute_difference_as_percent_of_the_mean_size": 12.8, "mean_absolute_difference_in_changes_between_members_as_percent_of_their_mean_size": 0.0}}}, {"quantity": "the largest rise on the whole way from the reactants to the products, any desorption included, in eV", "methods_and_checks": ["Plane-wave PAW DFT on slabs in VASP 6.6.1, with no zero-point terms. A learned potential proposed the structures, r²SCAN+rVV10 converged them, and any other method is a single point on those. Where 17 saddles from the same search were set against experiments, mostly for small molecules on silicon and metals, r²SCAN+rVV10's energy from the gas was off by 0.38 eV on average (70% of their mean size), and too low in 16. Against seven measured activation energies of eliminations from silanes, halodisilanes and germanes in the gas, r²SCAN+rVV10 with zero-point terms was off by 0.18 eV on average (8%), and missed our mark on the changes between like reactions (0.28 eV off, or about 100% of their mean size). On those molecules ωB97M-V (7%) and CCSD(T) (5%) met our marks. The highest step of one atom's removal didn't predict the measured activation energies of eight whole etches of Si and SiO₂, and missed our mark. Three of those, all by halogens or their atoms, had a stage for which no path to a stable product was found, and the other five were off by 0.8 eV on average (about 80%). These checks, and any counts of repeated searches, are from calculations in our DFT code, another code. The quickest 26 of 28 steps that were searched afresh in both codes had the same sort of outcome, though in one a search found only a part of the path. Their r²SCAN+rVV10 barriers and other energies differed by a mean 0.018 eV (under 2%), and by at most 0.05 eV but for two reaction energies (0.13 and 0.28 eV), whose searches probably found different products. The other 2 weren't compared. RPBE has no dispersion term, so can put a state that dispersion binds, as it does a large adsorbed molecule, far too high. The methods' agreement is therefore also counted without it. A value “on a cluster” is a hybrid's on the slab, corrected to the named method on a cluster that is cut from it, and so isn't independent of that hybrid's."], "members": [{"member": "HF", "note": "Its own record lists a doubt.", "r²SCAN+rVV10": 2.08, "HSE06-D3(BJ)": 2.25, "rev-vdW-DF2": 1.96, "RPBE": 2.35, "ωB97M-V on a cluster": 2.34}, {"member": "H₂O", "r²SCAN+rVV10": 1.97, "HSE06-D3(BJ)": 2.11, "rev-vdW-DF2": 1.9, "RPBE": 2.4, "ωB97M-V on a cluster": 2.23}], "agreement": {"margin": 0.03, "all methods but RPBE and ωB97M-V on a cluster": {"on_each_member's_sign": {"agree": 2, "disagree": 0}, "on_each_pair's_order": {"agree": 1, "disagree": 0}}, "all methods": {"on_each_member's_sign": {"agree": 2, "disagree": 0}, "on_each_pair's_order": {"agree": 0, "disagree": 1}}, "HSE06-D3(BJ) against r²SCAN+rVV10": {"on_each_member's_sign": {"agree": 2, "disagree": 0}, "on_each_pair's_order": {"agree": 1, "disagree": 0}, "mean_difference": 0.155, "mean_absolute_difference_as_percent_of_the_mean_size": 7.7, "mean_absolute_difference_in_changes_between_members_as_percent_of_their_mean_size": 27.3}, "rev-vdW-DF2 against r²SCAN+rVV10": {"on_each_member's_sign": {"agree": 2, "disagree": 0}, "on_each_pair's_order": {"agree": 1, "disagree": 0}, "mean_difference": -0.095, "mean_absolute_difference_as_percent_of_the_mean_size": 4.7, "mean_absolute_difference_in_changes_between_members_as_percent_of_their_mean_size": 45.5}, "RPBE against r²SCAN+rVV10": {"on_each_member's_sign": {"agree": 2, "disagree": 0}, "on_each_pair's_order": {"agree": 0, "disagree": 1}, "mean_difference": 0.35, "mean_absolute_difference_as_percent_of_the_mean_size": 17.3, "mean_absolute_difference_in_changes_between_members_as_percent_of_their_mean_size": 145.5}, "ωB97M-V on a cluster against r²SCAN+rVV10": {"on_each_member's_sign": {"agree": 2, "disagree": 0}, "on_each_pair's_order": {"agree": 1, "disagree": 0}, "mean_difference": 0.26, "mean_absolute_difference_as_percent_of_the_mean_size": 12.8, "mean_absolute_difference_in_changes_between_members_as_percent_of_their_mean_size": 0.0}}}, {"quantity": "the saddle's energy from the gas, in eV", "methods_and_checks": ["Plane-wave PAW DFT on slabs in VASP 6.6.1, with no zero-point terms. A learned potential proposed the structures, r²SCAN+rVV10 converged them, and any other method is a single point on those. Where 17 saddles from the same search were set against experiments, mostly for small molecules on silicon and metals, r²SCAN+rVV10's energy from the gas was off by 0.38 eV on average (70% of their mean size), and too low in 16. Against seven measured activation energies of eliminations from silanes, halodisilanes and germanes in the gas, r²SCAN+rVV10 with zero-point terms was off by 0.18 eV on average (8%), and missed our mark on the changes between like reactions (0.28 eV off, or about 100% of their mean size). On those molecules ωB97M-V (7%) and CCSD(T) (5%) met our marks. The highest step of one atom's removal didn't predict the measured activation energies of eight whole etches of Si and SiO₂, and missed our mark. Three of those, all by halogens or their atoms, had a stage for which no path to a stable product was found, and the other five were off by 0.8 eV on average (about 80%). These checks, and any counts of repeated searches, are from calculations in our DFT code, another code. The quickest 26 of 28 steps that were searched afresh in both codes had the same sort of outcome, though in one a search found only a part of the path. Their r²SCAN+rVV10 barriers and other energies differed by a mean 0.018 eV (under 2%), and by at most 0.05 eV but for two reaction energies (0.13 and 0.28 eV), whose searches probably found different products. The other 2 weren't compared. RPBE has no dispersion term, so can put a state that dispersion binds, as it does a large adsorbed molecule, far too high. The methods' agreement is therefore also counted without it. A value “on a cluster” is a hybrid's on the slab, corrected to the named method on a cluster that is cut from it, and so isn't independent of that hybrid's."], "members": [{"member": "HF", "note": "Its own record lists a doubt.", "r²SCAN+rVV10": 1.36, "HSE06-D3(BJ)": 1.59, "rev-vdW-DF2": 1.31, "RPBE": 2.08, "ωB97M-V on a cluster": 1.7}, {"member": "H₂O", "r²SCAN+rVV10": 1.44, "HSE06-D3(BJ)": 1.62, "rev-vdW-DF2": 1.42, "RPBE": 2.31, "ωB97M-V on a cluster": 1.74}], "agreement": {"margin": 0.03, "all methods but RPBE and ωB97M-V on a cluster": {"on_each_member's_sign": {"agree": 2, "disagree": 0}, "on_each_pair's_order": {"agree": 0, "disagree": 0, "too_close_to_tell": 1}}, "all methods": {"on_each_member's_sign": {"agree": 2, "disagree": 0}, "on_each_pair's_order": {"agree": 0, "disagree": 0, "too_close_to_tell": 1}}, "HSE06-D3(BJ) against r²SCAN+rVV10": {"on_each_member's_sign": {"agree": 2, "disagree": 0}, "on_each_pair's_order": {"agree": 0, "disagree": 0, "too_close_to_tell": 1}, "mean_difference": 0.205, "mean_absolute_difference_as_percent_of_the_mean_size": 14.6, "mean_absolute_difference_in_changes_between_members_as_percent_of_their_mean_size": 62.5}, "rev-vdW-DF2 against r²SCAN+rVV10": {"on_each_member's_sign": {"agree": 2, "disagree": 0}, "on_each_pair's_order": {"agree": 1, "disagree": 0}, "mean_difference": -0.035, "mean_absolute_difference_as_percent_of_the_mean_size": 2.5, "mean_absolute_difference_in_changes_between_members_as_percent_of_their_mean_size": 37.5}, "RPBE against r²SCAN+rVV10": {"on_each_member's_sign": {"agree": 2, "disagree": 0}, "on_each_pair's_order": {"agree": 1, "disagree": 0}, "mean_difference": 0.795, "mean_absolute_difference_as_percent_of_the_mean_size": 56.8, "mean_absolute_difference_in_changes_between_members_as_percent_of_their_mean_size": 187.5}, "ωB97M-V on a cluster against r²SCAN+rVV10": {"on_each_member's_sign": {"agree": 2, "disagree": 0}, "on_each_pair's_order": {"agree": 1, "disagree": 0}, "mean_difference": 0.32, "mean_absolute_difference_as_percent_of_the_mean_size": 22.9, "mean_absolute_difference_in_changes_between_members_as_percent_of_their_mean_size": 50.0}}}, {"quantity": "the adsorption energy, in eV", "methods_and_checks": ["Plane-wave PAW DFT on slabs in VASP 6.6.1, with no zero-point terms. A learned potential proposed the structures, r²SCAN+rVV10 converged them, and any other method is a single point on those. Where 17 saddles from the same search were set against experiments, mostly for small molecules on silicon and metals, r²SCAN+rVV10's energy from the gas was off by 0.38 eV on average (70% of their mean size), and too low in 16. Against seven measured activation energies of eliminations from silanes, halodisilanes and germanes in the gas, r²SCAN+rVV10 with zero-point terms was off by 0.18 eV on average (8%), and missed our mark on the changes between like reactions (0.28 eV off, or about 100% of their mean size). On those molecules ωB97M-V (7%) and CCSD(T) (5%) met our marks. The highest step of one atom's removal didn't predict the measured activation energies of eight whole etches of Si and SiO₂, and missed our mark. Three of those, all by halogens or their atoms, had a stage for which no path to a stable product was found, and the other five were off by 0.8 eV on average (about 80%). These checks, and any counts of repeated searches, are from calculations in our DFT code, another code. The quickest 26 of 28 steps that were searched afresh in both codes had the same sort of outcome, though in one a search found only a part of the path. Their r²SCAN+rVV10 barriers and other energies differed by a mean 0.018 eV (under 2%), and by at most 0.05 eV but for two reaction energies (0.13 and 0.28 eV), whose searches probably found different products. The other 2 weren't compared. RPBE has no dispersion term, so can put a state that dispersion binds, as it does a large adsorbed molecule, far too high. The methods' agreement is therefore also counted without it. A value “on a cluster” is a hybrid's on the slab, corrected to the named method on a cluster that is cut from it, and so isn't independent of that hybrid's."], "members": [{"member": "HF", "note": "Its own record lists a doubt.", "r²SCAN+rVV10": -0.72, "HSE06-D3(BJ)": -0.66, "rev-vdW-DF2": -0.65, "RPBE": -0.27, "ωB97M-V on a cluster": -0.64}, {"member": "H₂O", "r²SCAN+rVV10": -0.54, "HSE06-D3(BJ)": -0.49, "rev-vdW-DF2": -0.48, "RPBE": -0.08, "ωB97M-V on a cluster": -0.49}], "agreement": {"margin": 0.03, "all methods but RPBE and ωB97M-V on a cluster": {"on_each_member's_sign": {"agree": 2, "disagree": 0}, "on_each_pair's_order": {"agree": 1, "disagree": 0}}, "all methods": {"on_each_member's_sign": {"agree": 2, "disagree": 0}, "on_each_pair's_order": {"agree": 1, "disagree": 0}}, "HSE06-D3(BJ) against r²SCAN+rVV10": {"on_each_member's_sign": {"agree": 2, "disagree": 0}, "on_each_pair's_order": {"agree": 1, "disagree": 0}, "mean_difference": 0.055, "mean_absolute_difference_as_percent_of_the_mean_size": 8.7, "mean_absolute_difference_in_changes_between_members_as_percent_of_their_mean_size": 5.6}, "rev-vdW-DF2 against r²SCAN+rVV10": {"on_each_member's_sign": {"agree": 2, "disagree": 0}, "on_each_pair's_order": {"agree": 1, "disagree": 0}, "mean_difference": 0.065, "mean_absolute_difference_as_percent_of_the_mean_size": 10.3, "mean_absolute_difference_in_changes_between_members_as_percent_of_their_mean_size": 5.6}, "RPBE against r²SCAN+rVV10": {"on_each_member's_sign": {"agree": 2, "disagree": 0}, "on_each_pair's_order": {"agree": 1, "disagree": 0}, "mean_difference": 0.455, "mean_absolute_difference_as_percent_of_the_mean_size": 72.2, "mean_absolute_difference_in_changes_between_members_as_percent_of_their_mean_size": 5.6}, "ωB97M-V on a cluster against r²SCAN+rVV10": {"on_each_member's_sign": {"agree": 2, "disagree": 0}, "on_each_pair's_order": {"agree": 1, "disagree": 0}, "mean_difference": 0.065, "mean_absolute_difference_as_percent_of_the_mean_size": 10.3, "mean_absolute_difference_in_changes_between_members_as_percent_of_their_mean_size": 16.7}}}, {"quantity": "the reaction energy, in eV", "methods_and_checks": ["Plane-wave PAW DFT on slabs in VASP 6.6.1, with no zero-point terms. A learned potential proposed the structures, r²SCAN+rVV10 converged them, and any other method is a single point on those. Where 17 saddles from the same search were set against experiments, mostly for small molecules on silicon and metals, r²SCAN+rVV10's energy from the gas was off by 0.38 eV on average (70% of their mean size), and too low in 16. Against seven measured activation energies of eliminations from silanes, halodisilanes and germanes in the gas, r²SCAN+rVV10 with zero-point terms was off by 0.18 eV on average (8%), and missed our mark on the changes between like reactions (0.28 eV off, or about 100% of their mean size). On those molecules ωB97M-V (7%) and CCSD(T) (5%) met our marks. The highest step of one atom's removal didn't predict the measured activation energies of eight whole etches of Si and SiO₂, and missed our mark. Three of those, all by halogens or their atoms, had a stage for which no path to a stable product was found, and the other five were off by 0.8 eV on average (about 80%). These checks, and any counts of repeated searches, are from calculations in our DFT code, another code. The quickest 26 of 28 steps that were searched afresh in both codes had the same sort of outcome, though in one a search found only a part of the path. Their r²SCAN+rVV10 barriers and other energies differed by a mean 0.018 eV (under 2%), and by at most 0.05 eV but for two reaction energies (0.13 and 0.28 eV), whose searches probably found different products. The other 2 weren't compared. RPBE has no dispersion term, so can put a state that dispersion binds, as it does a large adsorbed molecule, far too high. The methods' agreement is therefore also counted without it. A value “on a cluster” is a hybrid's on the slab, corrected to the named method on a cluster that is cut from it, and so isn't independent of that hybrid's."], "members": [{"member": "HF", "note": "Its own record lists a doubt.", "r²SCAN+rVV10": 0.55, "HSE06-D3(BJ)": 0.7, "rev-vdW-DF2": 0.6, "RPBE": 1.0, "ωB97M-V on a cluster": 0.54}, {"member": "H₂O", "r²SCAN+rVV10": 0.95, "HSE06-D3(BJ)": 1.05, "rev-vdW-DF2": 1.0, "RPBE": 1.47, "ωB97M-V on a cluster": 0.97}], "agreement": {"margin": 0.03, "all methods but RPBE and ωB97M-V on a cluster": {"on_each_member's_sign": {"agree": 2, "disagree": 0}, "on_each_pair's_order": {"agree": 1, "disagree": 0}}, "all methods": {"on_each_member's_sign": {"agree": 2, "disagree": 0}, "on_each_pair's_order": {"agree": 1, "disagree": 0}}, "HSE06-D3(BJ) against r²SCAN+rVV10": {"on_each_member's_sign": {"agree": 2, "disagree": 0}, "on_each_pair's_order": {"agree": 1, "disagree": 0}, "mean_difference": 0.125, "mean_absolute_difference_as_percent_of_the_mean_size": 16.7, "mean_absolute_difference_in_changes_between_members_as_percent_of_their_mean_size": 12.5}, "rev-vdW-DF2 against r²SCAN+rVV10": {"on_each_member's_sign": {"agree": 2, "disagree": 0}, "on_each_pair's_order": {"agree": 1, "disagree": 0}, "mean_difference": 0.05, "mean_absolute_difference_as_percent_of_the_mean_size": 6.7, "mean_absolute_difference_in_changes_between_members_as_percent_of_their_mean_size": 0.0}, "RPBE against r²SCAN+rVV10": {"on_each_member's_sign": {"agree": 2, "disagree": 0}, "on_each_pair's_order": {"agree": 1, "disagree": 0}, "mean_difference": 0.485, "mean_absolute_difference_as_percent_of_the_mean_size": 64.7, "mean_absolute_difference_in_changes_between_members_as_percent_of_their_mean_size": 17.5}, "ωB97M-V on a cluster against r²SCAN+rVV10": {"on_each_member's_sign": {"agree": 2, "disagree": 0}, "on_each_pair's_order": {"agree": 1, "disagree": 0}, "mean_difference": 0.005, "mean_absolute_difference_as_percent_of_the_mean_size": 2.0, "mean_absolute_difference_in_changes_between_members_as_percent_of_their_mean_size": 7.5}}}]}